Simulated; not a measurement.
{"formula": "Ca3GeO", "space_group": "Pnma", "property": "shifts of the vibrations at Γ with pressure", "method": {"name": "harmonic modes at Γ, from force constants by perturbation theory in r²SCAN, in cells with 2% less and more volume, with the shape and atoms relaxed", "program": "The DFT code, with our own scripts for the modes and their slopes", "known_error": "In our tests on 14 insulators without moments, half of 62 measured slopes, all under 10 cm⁻¹ per GPa, were met within 0.4, and nine in ten within 1.1."}, "notes": ["A Grüneisen parameter is −d ln ν/d ln V, and a slope is that times the frequency over the bulk modulus, both at zero pressure and 0 K.", "Under 50 cm⁻¹ neither a Grüneisen parameter nor a slope counts as a value, since a small error in the forces can change them much.", "In our tests, two codes' Grüneisen parameters differed by up to 0.15 for lines above 170 cm⁻¹, and mostly by up to 0.4 for those from 90 to 150, and none under 90 was compared. For a line near 90 cm⁻¹ that pressure softens fast, they were −5.9 and −4.4.", "Polar modes are taken at their transverse frequencies."], "caution": "The crystal's structure or ground state is in some doubt; see the notes after the results.", "structure": {"cell": {"a": 6.649, "b": 9.413, "c": 6.669}, "sites": [["Ca", "4c", 0.002, 0.25, 0.0384], ["Ca", "8d", 0.2353, 0.0195, 0.7353], ["Ge", "4c", 0.4934, 0.25, -0.0011], ["O", "4a", 0, 0, 0]], "relaxed_in": "r²SCAN", "starting_structure": "a measured one from the Crystallography Open Database"}, "values": {"highest_mode_slope_cm-1_per_GPa": 8.1, "highest_mode_gruneisen_parameter": 1.18, "least_gruneisen_parameter_of_modes_from_50_cm-1": -0.1, "modes": [{"frequency_cm-1": 25, "symmetry": "B2g", "allowed_in": "Raman", "gruneisen_parameter": null, "slope_cm-1_per_GPa": null, "kinetic_energy_and_motion": "Ca 99%"}, {"frequency_cm-1": 28, "symmetry": "Ag", "allowed_in": "Raman", "gruneisen_parameter": null, "slope_cm-1_per_GPa": null, "kinetic_energy_and_motion": "Ca 93%"}, {"frequency_cm-1": 29, "symmetry": "B1g", "allowed_in": "Raman", "gruneisen_parameter": null, "slope_cm-1_per_GPa": null, "kinetic_energy_and_motion": "Ca 98%"}, {"frequency_cm-1": 57, "symmetry": "Ag", "allowed_in": "Raman", "gruneisen_parameter": 0.8, "slope_cm-1_per_GPa": 0.7, "kinetic_energy_and_motion": "Ca 90%"}, {"frequency_cm-1": 85, "symmetry": "Au", "allowed_in": "neither Raman nor infrared", "gruneisen_parameter": 1.4, "slope_cm-1_per_GPa": 1.9, "kinetic_energy_and_motion": "Ge 51%, Ca 47%"}, {"frequency_cm-1": 103, "symmetry": "B2u", "allowed_in": "infrared", "gruneisen_parameter": 1.2, "slope_cm-1_per_GPa": 1.9, "kinetic_energy_and_motion": "Ca 92%"}, {"frequency_cm-1": 104, "symmetry": "B2g", "allowed_in": "Raman", "gruneisen_parameter": 1.8, "slope_cm-1_per_GPa": 3.0, "kinetic_energy_and_motion": "Ge 94%"}, {"frequency_cm-1": 108, "symmetry": "Ag", "allowed_in": "Raman", "gruneisen_parameter": 1.2, "slope_cm-1_per_GPa": 2.1, "kinetic_energy_and_motion": "Ge 83%, Ca 17%"}, {"frequency_cm-1": 113, "symmetry": "B1u", "allowed_in": "infrared", "gruneisen_parameter": 2.3, "slope_cm-1_per_GPa": 4.2, "kinetic_energy_and_motion": "Ge 81%, Ca 18%"}, {"frequency_cm-1": 113, "symmetry": "B3u", "allowed_in": "infrared", "gruneisen_parameter": 2.7, "slope_cm-1_per_GPa": 4.9, "kinetic_energy_and_motion": "Ge 74%, Ca 25%"}, {"frequency_cm-1": 118, "symmetry": "Au", "allowed_in": "neither Raman nor infrared", "gruneisen_parameter": 1.9, "slope_cm-1_per_GPa": 3.5, "kinetic_energy_and_motion": "Ca 63%, Ge 34%"}, {"frequency_cm-1": 124, "symmetry": "B3g", "allowed_in": "Raman", "gruneisen_parameter": 1.2, "slope_cm-1_per_GPa": 2.4, "kinetic_energy_and_motion": "Ge 98%"}, {"frequency_cm-1": 124, "symmetry": "B3u", "allowed_in": "infrared", "gruneisen_parameter": 1.2, "slope_cm-1_per_GPa": 2.4, "kinetic_energy_and_motion": "Ca 53%, Ge 46%"}, {"frequency_cm-1": 125, "symmetry": "B2g", "allowed_in": "Raman", "gruneisen_parameter": 1.0, "slope_cm-1_per_GPa": 2.0, "kinetic_energy_and_motion": "Ge 97%"}, {"frequency_cm-1": 126, "symmetry": "B2u", "allowed_in": "infrared", "gruneisen_parameter": 1.3, "slope_cm-1_per_GPa": 2.6, "kinetic_energy_and_motion": "Ge 61%, Ca 37%"}, {"frequency_cm-1": 128, "symmetry": "B1g", "allowed_in": "Raman", "gruneisen_parameter": 0.9, "slope_cm-1_per_GPa": 1.8, "kinetic_energy_and_motion": "Ge 71%, Ca 29%"}, {"frequency_cm-1": 132, "symmetry": "Ag", "allowed_in": "Raman", "gruneisen_parameter": 1.0, "slope_cm-1_per_GPa": 2.1, "kinetic_energy_and_motion": "Ge 98%"}, {"frequency_cm-1": 132, "symmetry": "B1u", "allowed_in": "infrared", "gruneisen_parameter": 1.1, "slope_cm-1_per_GPa": 2.2, "kinetic_energy_and_motion": "Ca 54%, Ge 45%"}, {"frequency_cm-1": 142, "symmetry": "B3u", "allowed_in": "infrared", "gruneisen_parameter": 0.2, "slope_cm-1_per_GPa": 0.6, "kinetic_energy_and_motion": "Ca 64%, Ge 36%"}, {"frequency_cm-1": 146, "symmetry": "B1u", "allowed_in": "infrared", "gruneisen_parameter": 1.2, "slope_cm-1_per_GPa": 2.7, "kinetic_energy_and_motion": "Ca 82%, Ge 18%"}, {"frequency_cm-1": 147, "symmetry": "Au", "allowed_in": "neither Raman nor infrared", "gruneisen_parameter": -0.1, "slope_cm-1_per_GPa": -0.2, "kinetic_energy_and_motion": "Ca 85%"}, {"frequency_cm-1": 149, "symmetry": "B1u", "allowed_in": "infrared", "gruneisen_parameter": 0.9, "slope_cm-1_per_GPa": 2.1, "kinetic_energy_and_motion": "Ca 87%"}, {"frequency_cm-1": 151, "symmetry": "Ag", "allowed_in": "Raman", "gruneisen_parameter": 1.0, "slope_cm-1_per_GPa": 2.3, "kinetic_energy_and_motion": "Ca 98%"}, {"frequency_cm-1": 152, "symmetry": "B3g", "allowed_in": "Raman", "gruneisen_parameter": 0.5, "slope_cm-1_per_GPa": 1.2, "kinetic_energy_and_motion": "Ca 98%"}, {"frequency_cm-1": 160, "symmetry": "B1u", "allowed_in": "infrared", "gruneisen_parameter": 0.3, "slope_cm-1_per_GPa": 0.8, "kinetic_energy_and_motion": "Ca 92%"}, {"frequency_cm-1": 162, "symmetry": "B3u", "allowed_in": "infrared", "gruneisen_parameter": 1.1, "slope_cm-1_per_GPa": 3.0, "kinetic_energy_and_motion": "Ca 95%"}, {"frequency_cm-1": 163, "symmetry": "B1g", "allowed_in": "Raman", "gruneisen_parameter": 0.7, "slope_cm-1_per_GPa": 1.9, "kinetic_energy_and_motion": "Ca 76%, Ge 24%"}, {"frequency_cm-1": 170, "symmetry": "B2g", "allowed_in": "Raman", "gruneisen_parameter": 1.01, "slope_cm-1_per_GPa": 2.7, "kinetic_energy_and_motion": "Ca 92%"}, {"frequency_cm-1": 196, "symmetry": "B3g", "allowed_in": "Raman", "gruneisen_parameter": 2.73, "slope_cm-1_per_GPa": 8.5, "kinetic_energy_and_motion": "Ca 100%; stretches Ca–O"}, {"frequency_cm-1": 196, "symmetry": "B1g", "allowed_in": "Raman", "gruneisen_parameter": 2.73, "slope_cm-1_per_GPa": 8.5, "kinetic_energy_and_motion": "Ca 100%; stretches Ca–O"}, {"frequency_cm-1": 197, "symmetry": "Ag", "allowed_in": "Raman", "gruneisen_parameter": 2.67, "slope_cm-1_per_GPa": 8.4, "kinetic_energy_and_motion": "Ca 100%; stretches Ca–O"}, {"frequency_cm-1": 198, "symmetry": "B3u", "allowed_in": "infrared", "gruneisen_parameter": 1.49, "slope_cm-1_per_GPa": 4.7, "kinetic_energy_and_motion": "Ca 86%"}, {"frequency_cm-1": 213, "symmetry": "Au", "allowed_in": "neither Raman nor infrared", "gruneisen_parameter": 0.58, "slope_cm-1_per_GPa": 2.0, "kinetic_energy_and_motion": "Ca 82%, O 18%"}, {"frequency_cm-1": 221, "symmetry": "B2g", "allowed_in": "Raman", "gruneisen_parameter": 0.87, "slope_cm-1_per_GPa": 3.1, "kinetic_energy_and_motion": "Ca 100%"}, {"frequency_cm-1": 222, "symmetry": "B3g", "allowed_in": "Raman", "gruneisen_parameter": 0.82, "slope_cm-1_per_GPa": 2.9, "kinetic_energy_and_motion": "Ca 100%"}, {"frequency_cm-1": 227, "symmetry": "Ag", "allowed_in": "Raman", "gruneisen_parameter": 0.91, "slope_cm-1_per_GPa": 3.3, "kinetic_energy_and_motion": "Ca 100%"}, {"frequency_cm-1": 245, "symmetry": "B2u", "allowed_in": "infrared", "gruneisen_parameter": 0.69, "slope_cm-1_per_GPa": 2.7, "kinetic_energy_and_motion": "Ca 91%"}, {"frequency_cm-1": 250, "symmetry": "Au", "allowed_in": "neither Raman nor infrared", "gruneisen_parameter": 0.63, "slope_cm-1_per_GPa": 2.5, "kinetic_energy_and_motion": "Ca 90%"}, {"frequency_cm-1": 253, "symmetry": "B2g", "allowed_in": "Raman", "gruneisen_parameter": 0.53, "slope_cm-1_per_GPa": 2.1, "kinetic_energy_and_motion": "Ca 100%"}, {"frequency_cm-1": 262, "symmetry": "B3u", "allowed_in": "infrared", "gruneisen_parameter": 0.8, "slope_cm-1_per_GPa": 3.3, "kinetic_energy_and_motion": "Ca 93%"}, {"frequency_cm-1": 265, "symmetry": "B2u", "allowed_in": "infrared", "gruneisen_parameter": 0.79, "slope_cm-1_per_GPa": 3.3, "kinetic_energy_and_motion": "Ca 93%"}, {"frequency_cm-1": 268, "symmetry": "B1u", "allowed_in": "infrared", "gruneisen_parameter": 0.76, "slope_cm-1_per_GPa": 3.2, "kinetic_energy_and_motion": "Ca 93%"}, {"frequency_cm-1": 271, "symmetry": "B1g", "allowed_in": "Raman", "gruneisen_parameter": 1.75, "slope_cm-1_per_GPa": 7.6, "kinetic_energy_and_motion": "Ca 97%; stretches Ca–O"}, {"frequency_cm-1": 334, "symmetry": "B2g", "allowed_in": "Raman", "gruneisen_parameter": 1.45, "slope_cm-1_per_GPa": 7.7, "kinetic_energy_and_motion": "Ca 100%; stretches Ca–O"}, {"frequency_cm-1": 334, "symmetry": "B2u", "allowed_in": "infrared", "gruneisen_parameter": 2.47, "slope_cm-1_per_GPa": 13.1, "kinetic_energy_and_motion": "O 85%; stretches Ca–O"}, {"frequency_cm-1": 335, "symmetry": "Au", "allowed_in": "neither Raman nor infrared", "gruneisen_parameter": 2.59, "slope_cm-1_per_GPa": 13.8, "kinetic_energy_and_motion": "O 82%, Ca 18%; stretches Ca–O"}, {"frequency_cm-1": 336, "symmetry": "B3u", "allowed_in": "infrared", "gruneisen_parameter": 2.44, "slope_cm-1_per_GPa": 13.0, "kinetic_energy_and_motion": "O 85%; stretches Ca–O"}, {"frequency_cm-1": 336, "symmetry": "B1u", "allowed_in": "infrared", "gruneisen_parameter": 2.49, "slope_cm-1_per_GPa": 13.3, "kinetic_energy_and_motion": "O 84%, Ca 16%; stretches Ca–O"}, {"frequency_cm-1": 339, "symmetry": "Au", "allowed_in": "neither Raman nor infrared", "gruneisen_parameter": 2.46, "slope_cm-1_per_GPa": 13.3, "kinetic_energy_and_motion": "O 85%; stretches Ca–O"}, {"frequency_cm-1": 340, "symmetry": "B2u", "allowed_in": "infrared", "gruneisen_parameter": 2.38, "slope_cm-1_per_GPa": 12.9, "kinetic_energy_and_motion": "O 86%; stretches Ca–O"}, {"frequency_cm-1": 364, "symmetry": "B3g", "allowed_in": "Raman", "gruneisen_parameter": 1.37, "slope_cm-1_per_GPa": 7.9, "kinetic_energy_and_motion": "Ca 100%; stretches Ca–O"}, {"frequency_cm-1": 377, "symmetry": "B1u", "allowed_in": "infrared", "gruneisen_parameter": 1.77, "slope_cm-1_per_GPa": 10.6, "kinetic_energy_and_motion": "O 98%; stretches Ca–O"}, {"frequency_cm-1": 378, "symmetry": "B3u", "allowed_in": "infrared", "gruneisen_parameter": 1.79, "slope_cm-1_per_GPa": 10.8, "kinetic_energy_and_motion": "O 97%; stretches Ca–O"}, {"frequency_cm-1": 384, "symmetry": "B1u", "allowed_in": "infrared", "gruneisen_parameter": 1.7, "slope_cm-1_per_GPa": 10.4, "kinetic_energy_and_motion": "O 100%; stretches Ca–O"}, {"frequency_cm-1": 385, "symmetry": "Au", "allowed_in": "neither Raman nor infrared", "gruneisen_parameter": 1.73, "slope_cm-1_per_GPa": 10.6, "kinetic_energy_and_motion": "O 100%; stretches Ca–O"}, {"frequency_cm-1": 387, "symmetry": "B2u", "allowed_in": "infrared", "gruneisen_parameter": 1.75, "slope_cm-1_per_GPa": 10.8, "kinetic_energy_and_motion": "O 100%; stretches Ca–O"}, {"frequency_cm-1": 429, "symmetry": "B3u", "allowed_in": "infrared", "gruneisen_parameter": 1.18, "slope_cm-1_per_GPa": 8.1, "kinetic_energy_and_motion": "O 90%; stretches Ca–O"}], "bulk_modulus_GPa": 63, "percent_change_of_axes_for_1_percent_of_volume": {"a": 0.34, "b": 0.35, "c": 0.32}}, "ground_state": {"method": "r²SCAN", "program": "dft", "energy_above_hull_meV_per_atom": 0, "magnetic_order": "none"}, "notes_on_the_results": {"notes": ["A separate calculation of its harmonic spectrum, by frozen waves, found no imaginary mode at its own wavevectors.", "The remaining notes are on the crystal's structure and ground state.", "In r²SCAN, a gap as narrow as this crystal's is often half the real one, or less."]}, "run_times": {"this_property": ["r²SCAN relaxation in a fixed cell, 6 runs (20 atoms, 96 k-points): from 11 s (1 step) to 35 s (3 steps) on 16 vCPUs, summing to 2.1 min.", "r²SCAN DFPT Γ-point phonons with their ground state, 4 runs (20 atoms): from 2.2 min (96 k-points) to 6.5 min (392 k-points) on 16 vCPUs (AMD EPYC), summing to 20 min.", "Together these used 5.9 vCPU-hours."]}}